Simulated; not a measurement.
{"formula": "Ag2In4Ga", "space_group": "C2/m", "property": "electric field gradients and quadrupole couplings", "method": {"name": "r²SCAN", "program": "dft", "known_error": "In our tests on 74 crystals, 83 quadrupole couplings of various elements lay typically 10% from the measured ones, and within 25% four times in five, though small ones can be far off."}, "notes": ["The gradients are for atoms at rest. Vzz is the tensor's principal value of largest size. A coupling is the size of eQVzz/h, for the isotope's tabulated quadrupole moment Q (Stone, IAEA, INDC(NDS)-0833, 2021). A site's number counts its element's sites in the structure's order.", "Spin–orbit coupling is left out, which can move the gradients at and beside In. In our tests it moved some heavy elements' by next to nothing, and Bi's in Bi₂Se₃ by over half.", "At Ag, In1 and In2, a coarser mesh of k-points may change the gradient by up to a quarter, or by 0.04 × 10²¹ V/m² where it is small."], "caution": "Some of these results are doubtful; see the notes after them.", "values": {"sites": {"Ag": {"Vzz_1e21_V_per_m2": -0.67, "asymmetry": 0.45}, "In1": {"Vzz_1e21_V_per_m2": -8.69, "asymmetry": 0.25, "isotope": "115In", "quadrupole_coupling_size_MHz": 162, "highest_NQR_line_MHz": 26.9}, "In2": {"Vzz_1e21_V_per_m2": 3.61, "asymmetry": 0.57, "isotope": "115In", "quadrupole_coupling_size_MHz": 67.4, "highest_NQR_line_MHz": 10.9}, "Ga": {"Vzz_1e21_V_per_m2": 1.37, "asymmetry": 0.46, "Vzz_axis": "towards a neighbouring In", "isotope": "69Ga", "quadrupole_coupling_size_MHz": 5.67, "highest_NQR_line_MHz": 2.93}}}, "structure": {"cell": {"a": 13.317, "b": 4.435, "c": 5.735, "beta": 110.27}, "sites": [["Ag", "4i", 0.2109, 0, 0.3314], ["In", "4i", 0.1748, 0, 0.8079], ["In", "4i", 0.4393, 0, 0.6656], ["Ga", "2a", 0, 0, 0]], "relaxed_in": "r²SCAN", "starting_structure": "a calculated one from the Alexandria database"}, "ground_state": {"method": "r²SCAN", "program": "dft", "energy_above_hull_meV_per_atom": 39, "magnetic_order": "none"}, "notes_on_the_results": {"notes": ["At Ga, a coarser mesh of k-points changes the gradient by 5%.", "By Löwdin's projections, Ga's p orbital along the axis of Vzz holds 0.74 electrons, and the two across it 0.79 each on average. These counts move charge from anions to cations, so they compare only between sites with like neighbours, and to about 0.03 electron. In our tests an imbalance of under 0.2 electron followed the gradient poorly."]}, "run_times": {"this_property": ["r²SCAN single point with electric field gradients, 2 runs (7 atoms): 15 s (1,296 k-points) and 30 s (2,880 k-points) on 16 vCPUs (AMD EPYC).", "r²SCAN single point (7 atoms, 576 k-points): 11 s on 16 vCPUs (AMD EPYC).", "Together these used 15 vCPU-minutes."]}}